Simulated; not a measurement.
{"formula": "Rb2WO4", "space_group": "C2/m", "property": "point defect", "of": {"defect": "interstitial H"}, "method": {"name": "HSE06 supercell at one k-point, with the atoms held where r²SCAN left them after a search in PBEsol, and corrected for its size", "program": "VASP 6.6.1, with our DFT code for the band gap and the permittivities, and pydefect 0.10.1 for the correction", "known_error": "Hydrogen's levels were 0.09 eV from measured ones on average in eight semiconductors, though in wide gaps it came out deep where a shallow state is also seen."}, "notes": ["Charges from +1 to −1 were calculated, in a supercell of 56 atoms whose images lie 10.1 Å apart. There, at one mean-value k-point, away from Γ, VASP relaxed eleven defect structures with PBEsol, and then, with r²SCAN, the best at each charge that the defect held. A relaxation stops, often at its first step in the second functional, once it is predicted to gain under 4 meV more in the first or 8 meV in the second, and that gain is counted. One that runs out of steps may have up to 50 meV left. The size correction (after Kumagai and Oba) uses a static permittivity of 5.0 to 8.0 by axis.", "VASP then ran HSE06 on three of the defect's structures and on the perfect cell, with the atoms held. Those are the states that were stable in r²SCAN or might become so, and the hybrid hasn't tested any other charge. The valence-band top is the perfect cell's highest level, moved by r²SCAN's step from its k-point to the true top, and the gap of 6.2 eV is HSE06's by our DFT code. These values leave out spin–orbit coupling, which hardly changes the ground state's gap.", "Only its likeliest places were calculated, so a lower one may have been missed. Only the nearest neighbours are listed, so longer bonds may be left out.", "In such a compound of W, HSE06's gap may be too wide as well as too narrow, and the levels' depths err with it.", "The remaining notes are on the crystal's structure and ground state.", "In a wide-gap oxide of Ti, V, Nb, Ta, Mo or W, the gap in r²SCAN is typically 0 to 15% below the measured edge of absorption, by our tests."], "structure": {"cell": {"a": 12.874, "b": 6.27, "c": 7.874, "beta": 115.82}, "sites": [["Rb", "4i", 0.0104, 0, 0.2368], ["Rb", "4i", 0.3444, 0, 0.2553], ["W", "4i", 0.3257, 0, 0.7774], ["O", "4i", 0.1746, 0, 0.6258], ["O", "4i", 0.4097, 0, 0.6472], ["O", "8j", 0.1421, 0.2681, 0.0782]], "relaxed_in": "r²SCAN", "starting_structure": "a measured one from the Crystallography Open Database"}, "values": {"host_band_gap_eV": 6.17, "stable_charges": [1, -1], "transition_levels": [{"charges": "+1/-1", "above_valence_band_eV": 4.33, "below_conduction_band_eV": 1.84}]}, "ground_state": {"method": "r²SCAN", "program": "our DFT code", "energy_above_hull_meV_per_atom": 0, "magnetic_order": "none"}, "notes_on_the_results": {"notes": ["As the Fermi level rises through the gap, the defect's charge goes from +1 to −1. (+1/−1) lies 4.33 eV above the valence-band top and 1.84 eV below the conduction-band bottom. It takes more than one electron at once (negative U), and there the charge 0 lies 0.35 eV higher.", "Counting from the valence-band top, the study from r²SCAN's energies, in the same gap, has (+1/−1) at 4.19 eV.", "At a charge of +1, it has 2 O at 1.18 to 1.24 Å. At a charge of −1, it has 1 W at 2.02 Å and 1 O at 2.46 Å."]}, "run_times": {"this_property": ["Our DFT code, r²SCAN single point (14 atoms, 36 k-points): 11 s on 4 vCPUs (Intel Xeon Platinum 8259CL).", "Our DFT code, HSE06 single point with band energies (14 atoms, 3×3×3 k-mesh, bands at 3 k-points): 88 s on 16 vCPUs (Intel Xeon).", "Our DFT code, r²SCAN single point with band energies (14 atoms, 75 k-points, bands at 4 k-points): 16 s on 4 vCPUs (Intel Xeon 6975P-C).", "Our DFT code, r²SCAN DFPT Γ-point phonons, permittivity and Born charges with their ground state (14 atoms, 36 k-points, further k-points of its own for the field's response): 51 s on 4 vCPUs (Intel Xeon 6975P-C).", "pydefect, finite-size charge corrections, 13 runs: 2 to 6 s each on 4 vCPUs, summing to 31 s.", "Its runs, timed or not, include those on the perfect crystal, and the semilocal search for the defect's structures."]}}